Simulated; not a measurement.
{"formula": "ZnSb", "space_group": "Pbca", "property": "relaxed structure and ground state", "method": {"name": "r²SCAN", "program": "VASP 6.6.1", "in_general": "The crystal is relaxed with density functional theory in VASP, a plane-wave PAW code, using r²SCAN, a meta-GGA functional, with spin. DFT starts from a learned potential's guess (PET-MAD or PET-OMat) where that lies near the starting structure, and from the starting structure too where the guess goes far. A few collinear magnetic orders are tried wherever a moment survives, and the relaxation keeps the starting symmetry unless such an order lowers it. All this is at 0 K, for perfectly ordered crystals, without zero-point energy, spin–orbit coupling, a Hubbard U or long-range dispersion forces. VASP gives the energies, forces and stresses, and our own optimiser moves the atoms and the cell, with the stress corrected for the finite cutoff."}, "structure": {"cell": {"a": 6.22, "b": 7.74, "c": 8.14}, "sites": [["Zn", "8c", 0.0364, 0.1044, 0.1265], ["Sb", "8c", 0.1413, 0.5831, 0.891]], "relaxed_in": "r²SCAN", "starting_structure": "a measured one from the Crystallography Open Database", "before_relaxation": {"space_group": "Pbca", "cell": {"a": 6.218, "b": 7.741, "c": 8.115}, "sites": [["Zn", "8c", 0.0461, 0.1115, 0.1327], ["Sb", "8c", 0.142, 0.5841, 0.8917]]}}, "values": {"volume_Å3_per_atom": 24.49, "density_g_per_cm3": 6.34, "formation_energy_eV_per_atom": -0.07, "cohesive_energy_eV_per_atom": 2.07, "band_gap_eV": 0.35, "least_direct_gap_eV": 0.65, "magnetic_order": "none"}, "measured": ["Measured at an unlisted temperature: a = 6.218 Å, b = 7.741 Å and c = 8.115 Å (Wyckoff, Crystal Structures, volume 1, 1963; COD 9008882). The relaxed volume is 0.3% larger. In the measured cell, the relaxed fractional coordinates put every atom within 0.10 Å of its measured place."], "notes_on_the_results": {"notes": ["Relaxed ZnSb: space group Pbca, 16 atoms in the primitive cell, 24.49 Å³ per atom, 6.34 g/cm³", "Neighbours: Zn has 1 Zn at 2.66 Å and 4 Sb at 2.66 to 2.86 Å. Sb has 4 Zn at 2.66 to 2.86 Å and 1 Sb at 2.81 Å.", "Formation energy: −0.070 eV per atom, from hcp Zn (space group P6_3/mmc) and rhombohedral Sb (space group R-3m).", "Magnetism: no moments survive from a start with parallel spins.", "Band gap (r²SCAN): 0.35 eV, indirect, from a point near k = (0.43, 0, 0) to a point near k = (0, 0, 0.4). The least direct gap is 0.65 eV, at a point near k = (0.47, 0, 0). Here k is in the reciprocal axes of the conventional cell."]}, "run_times": {"this_calculation": ["VASP, r²SCAN single point (16 atoms, 3×3×3 k-mesh, spin-polarised, light settings): 12 min on 4 vCPUs (AMD EPYC).", "VASP, r²SCAN single point, 2 runs (16 atoms): 5.1 min (48 k-points) and 6.2 min (64 k-points) on 16 vCPUs (Intel Xeon).", "The learned potential PET-OMat, finite-difference Hessian to precondition DFT's relaxation, 2 runs (16 atoms): 8 to 10 s each on 4 vCPUs.", "VASP, r²SCAN relaxation, 2 runs (16 atoms): 9.7 min (48 k-points, 3 steps) and 14 min (24 k-points, 5 steps) on 16 vCPUs (Intel Xeon).", "VASP, r²SCAN single point with band energies (16 atoms, 48 k-points, bands at 190 k-points): 36 min on 16 vCPUs (Intel Xeon).", "Together these used 20 vCPU-hours."]}}